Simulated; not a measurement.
{"formula": "ScF3", "space_group": "Pm-3m", "property": "relaxed structure and ground state", "method": {"name": "AM05", "program": "VASP 6.6.1", "in_general": "The crystal is relaxed with density functional theory in VASP, a plane-wave PAW code, using AM05, a GGA functional, with spin. DFT starts from a learned potential's guess (PET-MAD or PET-OMat) where that lies near the starting structure, and from the starting structure too where the guess goes far. A few collinear magnetic orders are tried wherever a moment survives, and the relaxation keeps the starting symmetry unless such an order lowers it. All this is at 0 K, for perfectly ordered crystals, without zero-point energy, spin–orbit coupling, a Hubbard U or long-range dispersion forces. VASP gives the energies, forces and stresses, and our own optimiser moves the atoms and the cell, with the stress corrected for the finite cutoff."}, "structure": {"cell": {"a": 4.031}, "sites": [["Sc", "1a", 0, 0, 0], ["F", "3d", 0.5, 0, 0]], "relaxed_in": "AM05", "starting_structure": "a measured one from the Crystallography Open Database", "before_relaxation": {"space_group": "Pm-3m", "cell": {"a": 4.012}, "sites": [["Sc", "1a", 0, 0, 0], ["F", "3d", 0.5, 0, 0]]}}, "values": {"volume_Å3_per_atom": 16.38, "density_g_per_cm3": 2.58, "band_gap_eV": 6.21, "least_direct_gap_eV": 6.74, "magnetic_order": "none"}, "measured": ["Measured at 300 K: a = 4.012 Å (Hu et al., Journal of the American Chemical Society, 2014; COD 4127282). The relaxed volume is 1.4% larger."], "notes_on_the_results": {"notes": ["Relaxed ScF₃: space group Pm-3m, 4 atoms in the primitive cell, 16.38 Å³ per atom, 2.58 g/cm³", "Neighbours: Sc has 6 F at 2.02 Å [ScF₆ octahedron]. F has 2 Sc at 2.02 Å (180° apart).", "Elemental F couldn't be calculated in AM05, so there is no formation energy.", "Magnetism: no moments survive from a start with parallel spins.", "Band gap (AM05): 6.21 eV, indirect, from R to Γ. The least direct gap is 6.74 eV, at Γ."]}, "run_times": {"this_calculation": ["VASP, AM05 single point, 2 runs (4 atoms): 13 s (500 k-points) and 15 s (5×5×5 k-mesh, spin-polarised, light settings) on 16 vCPUs.", "The learned potential PET-OMat, finite-difference Hessian to precondition DFT's relaxation (4 atoms): 8 s on 4 vCPUs (Intel Xeon).", "VASP, AM05 relaxation (4 atoms, 5×5×5 k-mesh, 3 steps): 26 s on 16 vCPUs (Intel Xeon).", "VASP, AM05 single point with band energies (4 atoms, 128 k-points, bands at 49 k-points): 22 s on 16 vCPUs (AMD EPYC).", "Together these used 21 vCPU-minutes."]}}